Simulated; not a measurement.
{"formula": "Rb2TeSe4", "space_group": "C2/m", "property": "Seebeck coefficient against doping and temperature", "of": {"carriers": "electrons"}, "method": {"name": "Boltzmann equation at a constant relaxation time, on r²SCAN's bands with spin–orbit coupling and without rVV10", "program": "The DFT code and BoltzTraP2 26.3.1", "known_error": "In our only tests with gaps over 1 eV in r²SCAN, on three oxides and TiCoSb, whose gaps reach 2.2 eV, it fell short of all 14 measured coefficients, typically by a third."}, "notes": ["BoltzTraP2 interpolated the bands from 554 k-points that symmetry leaves distinct, and misses further points near the edges by about 1 meV.", "Each mass is that of one parabolic band with as many electrons and the same conductivity or Seebeck coefficient. Those are of the electrons alone, and count the undoped crystal's own among them.", "While one sign of carrier conducts, the coefficient depends on how the relaxation time changes with energy, and not on its length. The second set of values has scattering in proportion to the density of states, which in doped crystals missed measurements by more, nearly always falling short, and sometimes had the wrong sign.", "Doping only moves the Fermi level in the static crystal's bands, which is crude at 10²¹ per cm³. Phonon drag and polarons are left out, and whether the crystal can be so doped or so heated isn't calculated.", "The remaining notes are on the crystal's structure and ground state.", "Without spin–orbit coupling, a narrow gap in r²SCAN+rVV10 of a compound of Sb, Te, Hg or Tl can be too wide as well as too narrow."], "caution": "Some of these results are doubtful; see the notes after them.", "structure": {"cell": {"a": 10.995, "b": 8.561, "c": 5.283, "beta": 116.24}, "sites": [["Rb", "4i", 0.3235, 0, 0.6662], ["Te", "2a", 0, 0, 0], ["Se", "8j", 0.0849, 0.2373, 0.7381]], "relaxed_in": "r²SCAN+rVV10", "starting_structure": "a calculated one from the Materials Project"}, "values": {"net_doping_per_cm3": [1e+18, 1e+19, 1e+20, 1e+21], "seebeck_coefficient_microvolt_per_K": {"300 K": [-538, -340, -155, -57], "600 K": [-633, -436, -244, -99], "900 K": [-646, -494, -300, -127]}, "seebeck_coefficient_with_scattering_by_density_of_states_microvolt_per_K": {"300 K": [-498, -302, -118, -14], "600 K": [-576, -378, -186, -47], "900 K": [-604, -430, -236, -79]}, "seebeck_coefficient_by_axis_microvolt_per_K": {"best conducting": {"300 K": [-538, -341, -156, -59], "600 K": [-635, -438, -247, -102], "900 K": [-678, -497, -303, -130]}, "second": {"300 K": [-526, -328, -143, -42], "600 K": [-615, -417, -225, -73], "900 K": [-503, -468, -274, -101]}, "third": {"300 K": [-565, -367, -172, -21], "600 K": [-631, -432, -235, -61], "900 K": [-322, -469, -277, -100]}}, "conductivity_over_relaxation_time_1e18_per_ohm_m_s": {"300 K": [0.051, 0.51, 5.0, 43], "600 K": [0.048, 0.47, 4.7, 41], "900 K": [0.048, 0.44, 4.3, 39]}, "conductivity_over_relaxation_time_by_axis_1e18_per_ohm_m_s": {"best conducting": {"300 K": [0.13, 1.3, 13, 120], "600 K": [0.12, 1.2, 12, 110], "900 K": [0.12, 1.2, 12, 110]}, "second": {"300 K": [0.014, 0.14, 1.3, 8.6], "600 K": [0.012, 0.12, 1.1, 7.8], "900 K": [0.012, 0.099, 0.95, 7.0]}, "third": {"300 K": [0.0058, 0.059, 0.64, 4.8], "600 K": [0.006, 0.06, 0.6, 4.3], "900 K": [0.007, 0.053, 0.51, 3.8]}}, "undoped_seebeck_coefficient_microvolt_per_K": {"600 K": -305, "900 K": -294}, "undoped_seebeck_coefficient_with_scattering_by_density_of_states_microvolt_per_K": {"600 K": -529, "900 K": -465}, "undoped_seebeck_coefficient_by_axis_microvolt_per_K": {"best conducting": {"600 K": -785, "900 K": -598}, "second": {"600 K": 839, "900 K": 567}, "third": {"600 K": 372, "900 K": 240}}, "undoped_conductivity_over_relaxation_time_1e18_per_ohm_m_s": {"600 K": 0.00022, "900 K": 0.016}, "undoped_conductivity_over_relaxation_time_by_axis_1e18_per_ohm_m_s": {"best conducting": {"600 K": 0.00043, "900 K": 0.034}, "second": {"600 K": 0.00012, "900 K": 0.0075}, "third": {"600 K": 0.00011, "900 K": 0.007}}, "undoped_carriers_of_each_sign_per_cm3": {"600 K": 3000000000000000.0, "900 K": 2.5e+17}, "fermi_level_above_the_conduction_band_bottom_eV": {"300 K": [-0.1, -0.04, 0.04, 0.22], "600 K": [-0.26, -0.14, -0.01, 0.2], "900 K": [-0.43, -0.26, -0.07, 0.18]}, "conductivity_mass_in_electron_masses": {"300 K": [0.55, 0.55, 0.57, 0.66], "600 K": [0.59, 0.59, 0.6, 0.68], "900 K": [0.64, 0.64, 0.65, 0.73]}, "seebeck_mass_in_electron_masses": {"300 K": [1.4, 1.4, 1.4, 1.9], "600 K": [1.5, 1.5, 1.5, 1.8], "900 K": [1.6, 1.6, 1.6, 1.6]}, "highest_power_factor_over_relaxation_time_1e10_W_per_m_K2_s": {"300 K": 14, "600 K": 41, "900 K": 64}, "doping_at_that_power_factor_per_cm3": {"300 K": 1e+21, "600 K": 8e+20, "900 K": 7e+20}, "seebeck_coefficient_at_that_power_factor_microvolt_per_K": {"300 K": -57, "600 K": -110, "900 K": -151}, "with_a_coefficient_of_at_least_100_microvolt_per_K": {"highest_power_factor_over_relaxation_time_1e10_W_per_m_K2_s": {"300 K": 12}, "doping_at_that_power_factor_per_cm3": {"300 K": 1e+20}, "seebeck_coefficient_at_that_power_factor_microvolt_per_K": {"300 K": -142}}, "gap_of_these_bands_eV": 1.13}, "ground_state": {"method": "r²SCAN+rVV10", "program": "dft", "energy_above_hull_meV_per_atom": 0, "magnetic_order": "none"}, "notes_on_the_results": {"notes": ["The undoped crystal's own electrons and holes change the coefficient by 10 μV/K or more up to 10¹⁸ per cm³ at 900 K, and the second set's often at heavier doping and lower temperature too. Those values hang on the gap, and on giving electrons and holes the same relaxation time. r²SCAN usually makes a gap too narrow. HSE06 gives these bands a gap of 1.62 eV.", "The bands have a gap of 1.13 eV, against a gap of 1.16 eV without spin–orbit coupling.", "Within 0.3 eV of their bottom, the conduction bands have minima at the zone-boundary point k = (1, 0, −0.5) (one valley). Here k is in the reciprocal axes of the conventional cell. Valleys with a barrier of under 15 meV between them count as one.", "The undoped values hang on the gap, and the coefficient above all on the assumption that electrons and holes have the same relaxation time. At 600 K they hold only for a perfect crystal, since a real one's defects can outnumber so few carriers. At 600 K the coefficient can be tens of μV/K off, since the sums count no state over 18 kT from the Fermi level. At 300 K the gap is too wide for the sums to give them.", "The values without an axis are for grains of all orientations side by side. In so low a symmetry the axes are the conductivity's principal ones, which are found anew at each doping and temperature. It can conduct under 5% as well along the third as it does at best, so the coefficient there is of little use, and a few carriers of the other sign can set it.", "The highest power factor is sought among the dopings of 10¹⁷ to 10²¹ per cm³ that give the coefficient the carriers' own sign, and leave the Fermi level within 0.5 eV of the gap. At 300 K it is still rising at one of those limits. At 300 K its coefficient is under 100 μV/K in size, so the carriers' own conduction of heat would leave a poor thermoelectric."]}, "run_times": {"this_property": ["r²SCAN single point, 2 runs (7 atoms): 6 s (45 k-points) and 8 s (180 k-points) on 4 vCPUs (AMD EPYC 9R45).", "r²SCAN single point with band energies, 2 runs (7 atoms, 45 k-points): 7 s (bands at 79 k-points) and 9 s (bands at 32 k-points) on 4 vCPUs (AMD EPYC).", "r²SCAN+SOC single point with band energies, 3 runs (7 atoms, 45 k-points): from 14 s (bands at 56 k-points) to 40 s (bands at 270 k-points) on 16 vCPUs (AMD EPYC), summing to 88 s.", "BoltzTraP2, band interpolation and Boltzmann transport (7 atoms, 7 bands, 554 irreducible k-points): 6 s on 4 vCPUs (AMD EPYC).", "BoltzTraP2, band interpolation and search for valleys (7 atoms, 7 bands, 554 irreducible k-points): 3 s on 4 vCPUs (AMD EPYC).", "Together these used 26 vCPU-minutes."]}}